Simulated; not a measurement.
{"material": "Ca₀.₅Pb₀.₅SnO₃/LaGaO₃ on BaTiO₃(001)", "family": "junctions of perovskite oxides", "design": {"substrate": "BaTiO3", "face": "001", "first": "Ca0.5Pb0.5SnO3", "second": "LaGaO3"}, "junction": "Ca₀.₅Pb₀.₅SnO₃/LaGaO₃ on BaTiO₃(001)", "structure": "perovskite", "substrate": "BaTiO₃", "face": "(001)", "method": {"program": "dft", "version": "0.2.0 for most permittivities and relaxations of superlattices", "settings": "PAW at 520 eV. Each layer is relaxed in r²SCAN as a strained bulk crystal. Its band edges are those of a dielectric-dependent hybrid, which is PBE0 with its share of exact exchange set once to the inverse of the layer's electronic permittivity in r²SCAN. r²SCAN adds the shifts from a finer k-mesh and from spin–orbit coupling. The potentials at the atoms of an r²SCAN superlattice line up the two layers, whose middles are held while the interfaces relax, and the barriers are the mean of its two interfaces'."}, "check_against_measurements": {"summary": "The barrier for holes was compared with five measured junctions (Schafranek et al., 2011; Treske et al., 2015; Baniecki et al., 2017; Kim et al., 2019; Hoffmann et al., 2026), which are too few for a verdict. Two of the five are photoemission values that their authors think 0.3 and 0.4 eV too small, and two more junctions were left out since laboratories disagree. Its mean error was 0.58 eV in a value, more than the measured values' mean size of 0.34 eV, and 0.43 eV in a change between two junctions, which beats predicting no change (0.73 eV) only through one of the five. Two barriers calculated as 1.1 eV were measured as 0.16 and 0.30 eV, and one calculated as −0.54 eV as 0.15 eV. HSE06, which hadn't been chosen beforehand, did better on the same five, with 0.37 eV in a value and 0.16 eV in a change. The barrier for electrons did worse than predicting no change, with a mean error of 1.2 eV on six junctions, whose values were derived from valence offsets and gaps, or from tunnelling fits that their authors call underestimates (Kim et al., 2017 and 2019; Cho et al., 2021). Alloys and the gaps are unchecked.", "properties": {"barrier for holes": {"bar": "missed, with too few cases, an error in a change of 0.43 eV, against a bar of 0.35 and 0.73 for predicting no change, and an error in a value of 0.58 eV, against a bar of 0.17", "least_change_taken_as_resolved": "0.75 eV"}}, "failed": {"barrier for electrons": "an error in a change of 0.83 eV, against a bar of 0.13 and 0.27 for predicting no change"}}, "warnings": "An alloy is one small ordered cell, the interfaces are undoped, and the atoms don't vibrate. Whether a layer could be grown, or would relax its strain, separate or take another structure, is untested. Each bulk layer keeps a centre of inversion, so a ferroelectric is calculated unpolarised. The superlattice's free planes can polarise. In five junctions with a titanate, barring their moves in the plane changed the r²SCAN line-up by up to 0.05 eV. Relaxed in the DFT code's r²SCAN, eleven alloys' lattice constants lay from 0.1% below to 0.8% above the interpolated ones, so an alloy's strains can be out by that much. Two B cations in equal amounts are in rock-salt order, whose gap may be far from a random alloy's. The layers share an AO plane at one interface and a BO₂ plane at the other, and the barriers are the mean of the two. Those planes leave no charge even where the cations' valences differ, so any electron gas is left out.", "definitions": "The barrier for electrons is the second layer's conduction edge less the first's, and that for holes is the first's valence edge less the second's. Of the four methods, the last is the result, and the only one that the check against measurements speaks of. The substrate only sets the lattice in the plane. Strain is positive under tension, against a lattice that in an alloy is interpolated linearly between calculated ones.", "barriers_from_the_first_layer_into_the_second_eV": {"r²SCAN": {"electrons": 1.137, "holes": 0.594}, "HSE06": {"electrons": 1.258, "holes": 0.835}, "dielectric-dependent hybrid": {"electrons": 1.228, "holes": 0.822}, "that hybrid with spin–orbit coupling": {"electrons": 1.243, "holes": 0.828}}, "calculated_alignment": "straddling (type I)", "layers": [{"material": "Ca₀.₅Pb₀.₅SnO₃", "is_an_ordered_model_of_an_alloy": true, "strains_along_the_cell_vectors_in_the_plane_percent": [-0.48, -0.48], "principal_strains_in_the_plane_percent": [-0.48, -0.48], "strain_along_the_growth_percent": 0.47, "mean_bonds_A": {"Sn–O": 2.063}, "mean_B_O_B_angles_degrees": {"in the plane": 152.5, "across the plane": 152.6}, "electronic_permittivity_r2scan": 4.7, "share_of_exact_exchange": 0.213, "orbitals_of_the_edges_r2scan": {"valence": {"O 2s": 0.007, "O 2p": 0.683, "Sn 5p": 0.011, "Pb 6s": 0.295}, "conduction": {"O 2s": 0.143, "O 2p": 0.275, "Sn 5s": 0.501, "Ca 4s": 0.023, "Pb 6s": 0.051}}, "gap_eV": {"r²SCAN": 2.32, "HSE06": 2.978, "dielectric-dependent hybrid": 3.398, "that hybrid with spin–orbit coupling": 3.377}, "structure_before_relaxing_A": {"symbols": ["O", "O", "O", "O", "O", "O", "O", "O", "O", "O", "O", "O", "Sn", "Sn", "Sn", "Sn", "Ca", "Pb", "Ca", "Pb"], "cell": [[5.649, 0.0, 0.0], [0.0, 5.649, 0.0], [0.0, 0.0, 8.049998]], "positions": [[1.271025, 1.553475, -0.201252], [4.095525, 1.271025, 0.201252], [1.553475, 4.377975, -0.201252], [4.377975, 4.095525, 0.201252], [0.282447, 0.0, 2.012499], [2.542053, 2.8245, 2.012499], [1.271025, 1.553475, 4.226251], [4.095525, 1.271025, 3.823747], [1.553475, 4.377975, 4.226251], [4.377975, 4.095525, 3.823747], [-0.282447, 0.0, 6.037498], [3.106947, 2.8245, 6.037498], [0.0, 0.0, 0.0], [2.8245, 2.8245, 0.0], [0.0, 0.0, 4.024999], [2.8245, 2.8245, 4.024999], [2.8245, 0.0, 2.012499], [0.0, 2.8245, 2.012499], [2.8245, 0.0, 6.037498], [0.0, 2.8245, 6.037498]]}, "structure_after_relaxing_A": {"symbols": ["O", "O", "O", "O", "O", "O", "O", "O", "O", "O", "O", "O", "Sn", "Sn", "Sn", "Sn", "Ca", "Pb", "Ca", "Pb"], "cell": [[5.649, 0.0, 0.0], [0.0, 5.649, 0.0], [0.0, 0.0, 8.064405]], "positions": [[1.216237, 1.601843, 7.719309], [3.964378, 1.149324, 0.380142], [1.684622, 4.499676, 7.684262], [4.432763, 4.047157, 0.345095], [0.526262, 0.006738, 2.016101], [2.419745, 3.037307, 2.016101], [1.216237, 1.601843, 4.377297], [3.964378, 1.149324, 3.65206], [1.684622, 4.499676, 4.412345], [4.432763, 4.047157, 3.687107], [5.122738, -0.006738, 6.048303], [3.229255, 2.611693, 6.048303], [-0.0, -0.0, -0.0], [2.8245, 2.8245, -0.0], [-0.0, -0.0, 4.032202], [2.8245, 2.8245, 4.032202], [2.877764, -0.223776, 2.016101], [-0.049399, 2.694328, 2.016101], [2.771236, 0.223776, 6.048303], [0.049399, 2.954672, 6.048303]]}}, {"material": "LaGaO₃", "is_an_ordered_model_of_an_alloy": false, "strains_along_the_cell_vectors_in_the_plane_percent": [2.54, 2.54], "principal_strains_in_the_plane_percent": [2.54, 2.54], "strain_along_the_growth_percent": -2.17, "mean_bonds_A": {"Ga–O": 2.004}, "mean_B_O_B_angles_degrees": {"in the plane": 159.6, "across the plane": 154.7}, "electronic_permittivity_r2scan": 4.65, "share_of_exact_exchange": 0.215, "orbitals_of_the_edges_r2scan": {"valence": {"O 2p": 0.937, "La 5p": 0.015, "La 5d": 0.034, "La 4f": 0.01}, "conduction": {"O 2s": 0.249, "O 2p": 0.105, "Ga 4s": 0.51, "La 5s": 0.013, "La 6s": 0.08, "La 5d": 0.038, "La 4f": 0.006}}, "gap_eV": {"r²SCAN": 4.051, "HSE06": 5.071, "dielectric-dependent hybrid": 5.448, "that hybrid with spin–orbit coupling": 5.449}, "structure_before_relaxing_A": {"symbols": ["O", "O", "O", "O", "O", "O", "O", "O", "O", "O", "O", "O", "Ga", "Ga", "Ga", "Ga", "La", "La", "La", "La"], "cell": [[5.649, 0.0, 0.0], [0.0, 5.649, 0.0], [0.0, 0.0, 7.673583]], "positions": [[1.271025, 1.553475, -0.191862], [4.095525, 1.271025, 0.191862], [1.553475, 4.377975, -0.191862], [4.377975, 4.095525, 0.191862], [0.282417, 0.0, 1.918396], [2.542083, 2.8245, 1.918396], [1.271025, 1.553475, 4.028653], [4.095525, 1.271025, 3.64493], [1.553475, 4.377975, 4.028653], [4.377975, 4.095525, 3.64493], [-0.282417, 0.0, 5.755187], [3.106917, 2.8245, 5.755187], [0.0, 0.0, 0.0], [2.8245, 2.8245, 0.0], [0.0, 0.0, 3.836791], [2.8245, 2.8245, 3.836791], [2.8245, 0.0, 1.918396], [0.0, 2.8245, 1.918396], [2.8245, 0.0, 5.755187], [0.0, 2.8245, 5.755187]]}, "structure_after_relaxing_A": {"symbols": ["O", "O", "O", "O", "O", "O", "O", "O", "O", "O", "O", "O", "Ga", "Ga", "Ga", "Ga", "La", "La", "La", "La"], "cell": [[5.649, 0.0, 0.0], [0.0, 5.649, 0.0], [0.0, 0.0, 7.621019]], "positions": [[1.272977, 1.557922, 7.323836], [4.097477, 1.266578, 0.297183], [1.551523, 4.382422, 7.323836], [4.376023, 4.091078, 0.297183], [0.421153, 0.07878, 1.905255], [2.403347, 2.90328, 1.905255], [1.272977, 1.557922, 4.107692], [4.097477, 1.266578, 3.513327], [1.551523, 4.382422, 4.107692], [4.376023, 4.091078, 3.513327], [5.227847, -0.07878, 5.715764], [3.245653, 2.74572, 5.715764], [0.0, 0.0, 0.0], [2.8245, 2.8245, 0.0], [0.0, 0.0, 3.81051], [2.8245, 2.8245, 3.81051], [2.854584, -0.15298, 1.905255], [-0.030084, 2.67152, 1.905255], [2.794416, 0.15298, 5.715764], [0.030084, 2.97748, 5.715764]]}}], "superlattice": {"thicknesses_A": {"Ca₀.₅Pb₀.₅SnO₃": 22.2, "LaGaO₃": 24.8}, "atoms_held": [1, 3, 6, 8, 11, 14, 17, 20, 23, 26, 29, 31, 34, 36, 39, 42, 45, 48, 51, 53, 56, 59, 63, 66, 70, 73, 76, 79, 82, 85, 89, 92, 95, 98, 102, 105, 108, 111, 115, 118], "structure_before_relaxing_A": {"symbols": ["O", "O", "O", "O", "O", "O", "O", "O", "O", "O", "O", "O", "O", "O", "O", "O", "O", "O", "O", "O", "O", "O", "O", "O", "O", "O", "O", "O", "O", "O", "O", "O", "O", "Sn", "Sn", "Sn", "Sn", "Sn", "Sn", "Sn", "Sn", "Sn", "Sn", "Sn", "Ca", "Ca", "Ca", "Pb", "Pb", "Pb", "Ca", "Ca", "Pb", "Pb", "Pb", "O", "O", "O", "O", "O", "O", "O", "O", "O", "O", "O", "O", "O", "O", "O", "O", "O", "O", "O", "O", "O", "O", "O", "O", "O", "O", "O", "O", "O", "O", "O", "O", "O", "O", "O", "O", "O", "O", "O", "Ga", "Ga", "Ga", "Ga", "Ga", "Ga", "Ga", "Ga", "Ga", "Ga", "Ga", "Ga", "Ga", "La", "La", "La", "La", "La", "La", "La", "La", "La", "La", "La", "La", "La"], "cell": [[5.649, 0.0, 0.0], [0.0, 5.649, 0.0], [0.0, 0.0, 46.945426]], "positions": [[1.216237, 1.601843, 46.60033], [1.216237, 1.601843, 7.719309], [1.216237, 1.601843, 15.783714], [3.964378, 1.149324, 8.444547], [3.964378, 1.149324, 16.508952], [1.684622, 4.499676, 46.565283], [1.684622, 4.499676, 7.684262], [1.684622, 4.499676, 15.748667], [4.432763, 4.047157, 8.4095], [4.432763, 4.047157, 16.473905], [0.526262, 0.006738, 2.016101], [0.526262, 0.006738, 10.080506], [0.526262, 0.006738, 18.144911], [2.419745, 3.037307, 2.016101], [2.419745, 3.037307, 10.080506], [2.419745, 3.037307, 18.144911], [1.216237, 1.601843, 4.377297], [1.216237, 1.601843, 12.441702], [1.216237, 1.601843, 20.506107], [3.964378, 1.149324, 3.65206], [3.964378, 1.149324, 11.716465], [3.964378, 1.149324, 19.78087], [1.684622, 4.499676, 4.412345], [1.684622, 4.499676, 12.47675], [1.684622, 4.499676, 20.541155], [4.432763, 4.047157, 3.687107], [4.432763, 4.047157, 11.751512], [4.432763, 4.047157, 19.815917], [5.122738, 5.642262, 6.048303], [5.122738, 5.642262, 14.112708], [3.229255, 2.611693, 6.048303], [3.229255, 2.611693, 14.112708], [3.229255, 2.611693, 22.177113], [-0.0, -0.0, 0.0], [-0.0, -0.0, 8.064405], [-0.0, -0.0, 16.12881], [2.8245, 2.8245, 8.064405], [2.8245, 2.8245, 16.12881], [-0.0, -0.0, 4.032202], [-0.0, -0.0, 12.096607], [-0.0, -0.0, 20.161012], [2.8245, 2.8245, 4.032202], [2.8245, 2.8245, 12.096607], [2.8245, 2.8245, 20.161012], [2.877764, 5.425224, 2.016101], [2.877764, 5.425224, 10.080506], [2.877764, 5.425224, 18.144911], [5.599601, 2.694328, 2.016101], [5.599601, 2.694328, 10.080506], [5.599601, 2.694328, 18.144911], [2.771236, 0.223776, 6.048303], [2.771236, 0.223776, 14.112708], [0.049399, 2.954672, 6.048303], [0.049399, 2.954672, 14.112708], [0.049399, 2.954672, 22.177113], [1.272977, 1.557922, 23.785185], [1.272977, 1.557922, 31.406204], [1.272977, 1.557922, 39.027223], [4.097477, 1.266578, 24.379551], [4.097477, 1.266578, 32.00057], [4.097477, 1.266578, 39.621589], [4.097477, 1.266578, 0.297183], [1.551523, 4.382422, 23.785185], [1.551523, 4.382422, 31.406204], [1.551523, 4.382422, 39.027223], [4.376023, 4.091078, 24.379551], [4.376023, 4.091078, 32.00057], [4.376023, 4.091078, 39.621589], [4.376023, 4.091078, 0.297183], [0.421153, 0.07878, 25.987623], [0.421153, 0.07878, 33.608642], [0.421153, 0.07878, 41.229661], [2.403347, 2.90328, 25.987623], [2.403347, 2.90328, 33.608642], [2.403347, 2.90328, 41.229661], [1.272977, 1.557922, 28.19006], [1.272977, 1.557922, 35.811079], [1.272977, 1.557922, 43.432098], [4.097477, 1.266578, 27.595695], [4.097477, 1.266578, 35.216714], [4.097477, 1.266578, 42.837733], [1.551523, 4.382422, 28.19006], [1.551523, 4.382422, 35.811079], [1.551523, 4.382422, 43.432098], [4.376023, 4.091078, 27.595695], [4.376023, 4.091078, 35.216714], [4.376023, 4.091078, 42.837733], [5.227847, 5.57022, 22.177113], [5.227847, 5.57022, 29.798132], [5.227847, 5.57022, 37.419151], [5.227847, 5.57022, 45.04017], [3.245653, 2.74572, 29.798132], [3.245653, 2.74572, 37.419151], [3.245653, 2.74572, 45.04017], [-0.0, -0.0, 24.082368], [-0.0, -0.0, 31.703387], [-0.0, -0.0, 39.324406], [2.8245, 2.8245, 24.082368], [2.8245, 2.8245, 31.703387], [2.8245, 2.8245, 39.324406], [2.8245, 2.8245, -0.0], [-0.0, -0.0, 27.892878], [-0.0, -0.0, 35.513897], [-0.0, -0.0, 43.134916], [2.8245, 2.8245, 27.892878], [2.8245, 2.8245, 35.513897], [2.8245, 2.8245, 43.134916], [2.854584, 5.49602, 25.987623], [2.854584, 5.49602, 33.608642], [2.854584, 5.49602, 41.229661], [5.618916, 2.67152, 25.987623], [5.618916, 2.67152, 33.608642], [5.618916, 2.67152, 41.229661], [2.794416, 0.15298, 22.177113], [2.794416, 0.15298, 29.798132], [2.794416, 0.15298, 37.419151], [2.794416, 0.15298, 45.04017], [0.030084, 2.97748, 29.798132], [0.030084, 2.97748, 37.419151], [0.030084, 2.97748, 45.04017]]}, "structure_after_relaxing_A": {"symbols": ["O", "O", "O", "O", "O", "O", "O", "O", "O", "O", "O", "O", "O", "O", "O", "O", "O", "O", "O", "O", "O", "O", "O", "O", "O", "O", "O", "O", "O", "O", "O", "O", "O", "Sn", "Sn", "Sn", "Sn", "Sn", "Sn", "Sn", "Sn", "Sn", "Sn", "Sn", "Ca", "Ca", "Ca", "Pb", "Pb", "Pb", "Ca", "Ca", "Pb", "Pb", "Pb", "O", "O", "O", "O", "O", "O", "O", "O", "O", "O", "O", "O", "O", "O", "O", "O", "O", "O", "O", "O", "O", "O", "O", "O", "O", "O", "O", "O", "O", "O", "O", "O", "O", "O", "O", "O", "O", "O", "O", "Ga", "Ga", "Ga", "Ga", "Ga", "Ga", "Ga", "Ga", "Ga", "Ga", "Ga", "Ga", "Ga", "La", "La", "La", "La", "La", "La", "La", "La", "La", "La", "La", "La", "La"], "cell": [[5.649, 0.0, 0.0], [0.0, 5.649, 0.0], [0.0, 0.0, 46.945426]], "positions": [[1.252157, 1.588053, 46.616063], [1.216237, 1.601843, 7.719309], [1.214715, 1.60535, 15.781397], [3.964378, 1.149324, 8.444547], [3.968967, 1.148276, 16.508261], [1.566038, 4.37062, 46.61177], [1.684622, 4.499676, 7.684262], [1.691602, 4.502072, 15.749516], [4.432763, 4.047157, 8.4095], [4.438637, 4.043295, 16.472671], [0.533468, -0.024877, 2.06373], [0.526262, 0.006738, 10.080506], [0.530003, 0.006901, 18.126236], [2.427986, 3.024329, 1.998461], [2.419745, 3.037307, 10.080506], [2.417104, 3.021871, 18.130744], [1.20655, 1.601861, 4.38586], [1.216237, 1.601843, 12.441702], [1.251777, 1.568554, 20.502585], [3.95297, 1.127974, 3.65889], [3.964378, 1.149324, 11.716465], [3.961646, 1.132111, 19.804639], [1.67952, 4.4925, 4.415547], [1.684622, 4.499676, 12.47675], [1.681828, 4.489495, 20.479451], [4.43727, 4.040066, 3.685283], [4.432763, 4.047157, 11.751512], [4.408506, 4.068847, 19.783097], [5.114212, 5.641561, 6.060189], [5.122738, 5.642262, 14.112708], [3.225803, 2.611088, 6.042815], [3.229255, 2.611693, 14.112708], [3.175426, 2.706445, 22.160531], [-0.013318, 0.012527, 0.112436], [0.0, 0.0, 8.064405], [0.002736, -0.000658, 16.119542], [2.8245, 2.8245, 8.064405], [2.828671, 2.820952, 16.121843], [-0.008484, 0.002489, 4.060599], [0.0, 0.0, 12.096607], [0.009372, -0.007884, 20.130701], [2.820605, 2.812746, 4.012579], [2.8245, 2.8245, 12.096607], [2.830483, 2.815333, 20.142568], [2.877665, 5.392666, 2.025187], [2.877764, 5.425224, 10.080506], [2.882484, 5.415133, 18.134383], [5.611124, 2.749506, 1.991774], [5.599601, 2.694328, 10.080506], [5.607735, 2.702135, 18.138408], [2.76654, 0.224956, 6.043925], [2.771236, 0.223776, 14.112708], [0.048366, 2.954082, 6.045867], [0.049399, 2.954672, 14.112708], [0.057688, 2.894442, 22.312278], [1.338213, 1.488801, 23.870644], [1.272977, 1.557922, 31.406204], [1.273022, 1.559508, 39.031445], [4.122227, 1.29668, 24.393037], [4.097477, 1.266578, 32.00057], [4.099075, 1.270612, 39.62286], [3.929218, 1.147333, 0.341036], [1.56376, 4.391187, 23.848642], [1.551523, 4.382422, 31.406204], [1.549987, 4.382218, 39.027304], [4.324471, 4.149156, 24.396232], [4.376023, 4.091078, 32.00057], [4.373447, 4.095895, 39.622348], [4.389256, 4.024061, 0.268477], [0.398803, 0.062966, 26.011259], [0.421153, 0.07878, 33.608642], [0.421873, 0.073794, 41.220902], [2.406378, 2.903373, 26.009373], [2.403347, 2.90328, 33.608642], [2.4061, 2.910844, 41.232299], [1.273408, 1.559266, 28.191923], [1.272977, 1.557922, 35.811079], [1.277196, 1.55165, 43.417652], [4.100314, 1.277996, 27.612277], [4.097477, 1.266578, 35.216714], [4.108929, 1.280407, 42.827483], [1.550794, 4.386207, 28.202755], [1.551523, 4.382422, 35.811079], [1.536983, 4.376762, 43.43031], [4.37543, 4.092033, 27.614748], [4.376023, 4.091078, 35.216714], [4.370165, 4.101895, 42.847383], [5.224035, 5.643304, 22.152364], [5.226451, 5.573968, 29.805737], [5.227847, 5.57022, 37.419151], [5.224269, 5.603915, 45.022309], [3.243579, 2.746025, 29.806747], [3.245653, 2.74572, 37.419151], [3.239682, 2.720773, 45.062528], [-0.002034, -0.014003, 24.100756], [0.0, 0.0, 31.703387], [-0.000734, 0.003094, 39.318986], [2.830002, 2.836892, 24.10707], [2.8245, 2.8245, 31.703387], [2.824762, 2.827746, 39.324408], [2.814699, 2.804825, 0.094996], [-0.008178, 0.004899, 27.904355], [0.0, 0.0, 35.513897], [0.001457, 0.005645, 43.112592], [2.825278, 2.834877, 27.905017], [2.8245, 2.8245, 35.513897], [2.823489, 2.825004, 43.146162], [2.832943, 5.526629, 26.011635], [2.854584, 5.49602, 33.608642], [2.854148, 5.500718, 41.228814], [5.618631, 2.688264, 25.993188], [5.618916, 2.67152, 33.608642], [5.621886, 2.680134, 41.221683], [2.803552, 0.145867, 22.270626], [2.793094, 0.156122, 29.802612], [2.794416, 0.15298, 37.419151], [2.787346, 0.163152, 45.046136], [0.027954, 2.977893, 29.797193], [0.030084, 2.97748, 37.419151], [0.017523, 2.980372, 45.009876]]}}, "run_times": ["r²SCAN relaxation of a strained layer in the DFT code, 4 runs (20 atoms): 38 to 126 s each on 16 vCPUs (AMD EPYC, Intel Xeon).", "r²SCAN bands and permittivity of a strained layer in the DFT code, 2 runs (20 atoms): 73 to 461 s each on 16 vCPUs (AMD EPYC, Intel Xeon).", "r²SCAN, HSE06, dielectric-dependent hybrid and spin–orbit levels of a strained layer in the DFT code, 2 runs (20 atoms): 118 to 172 s each on 16 vCPUs (AMD EPYC).", "r²SCAN relaxation of the superlattice (120 atoms): 307 s on 16 vCPUs (Intel Xeon)."]}